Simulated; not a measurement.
{"formula": "C6H6N6O3", "space_group": "P2_1/m", "property": "effective masses", "method": {"name": "r²SCAN+rVV10 without spin–orbit coupling or phonons, as the bare bands' conductivity masses, averaged over each edge's carriers at 300 K", "program": "The DFT code and BoltzTraP2 26.3.1"}, "notes": ["A carrier's mass is the harmonic mean over directions.", "The distance to the next band is the least at one k-point, among the states within 0.1 eV of the edge.", "A density-of-states mass gives the effective density of states at 300 K, and can lie under the conductivity mass where a band isn't parabolic.", "Values are capped at 50 mₑ. A heavier mass is only rough, and the interpolation's noise can make it far too light.", "Coordinates of k are in the reciprocal axes of the conventional cell.", "The remaining notes are on the crystal's structure and ground state.", "In a crystal of molecules, the gap in r²SCAN+rVV10 was typically 35 to 45% narrower than by G₀W₀ in our tests."], "caution": "The crystal's structure or ground state is in some doubt; see the notes after the results.", "structure": {"cell": {"a": 6.769, "b": 5.92, "c": 10.765, "beta": 105.53}, "sites": [["C", "2e", 0.0469, 0.25, 0.2031], ["C", "2e", 0.1762, 0.25, 0.5462], ["C", "2e", 0.3571, 0.25, 0.6528], ["C", "2e", 0.5731, 0.25, 0.6485], ["C", "2e", 0.6599, 0.25, 0.066], ["C", "2e", 0.8845, 0.25, 0.0873], ["H", "2e", 0.5838, 0.25, 0.9633], ["H", "2e", 0.6764, 0.25, 0.7454], ["H", "4f", 0.3868, 0.6018, 0.8888], ["H", "4f", 0.3951, 0.6014, 0.4029], ["O", "2e", 0.0869, 0.25, 0.721], ["O", "2e", 0.1803, 0.25, 0.0483], ["O", "2e", 0.8464, 0.25, 0.3421], ["N", "2e", 0.0119, 0.25, 0.5899], ["N", "2e", 0.0244, 0.25, 0.3314], ["N", "2e", 0.1921, 0.25, 0.4221], ["N", "2e", 0.2251, 0.25, 0.1783], ["N", "2e", 0.3, 0.25, 0.7586], ["N", "2e", 0.9707, 0.25, 0.9924]], "relaxed_in": "r²SCAN+rVV10", "starting_structure": "a measured one from the Crystallography Open Database"}, "values": {"electron_mass_mₑ": 21, "electron_masses_by_direction_mₑ": {"along b": 11, "along c": 23, "normal to the bc plane": "over 50"}, "electron_density_of_states_mass_mₑ": 14, "effective_density_of_conduction_states_at_300_K_per_cm3": 1.4e+21, "conduction_bottom_at": "Γ", "distance_to_the_next_conduction_band_eV": 0.02, "hole_mass_mₑ": 3.4, "hole_masses_by_direction_mₑ": {"along a": 2.1, "along b": 2.5, "normal to the ab plane": "over 50"}, "hole_density_of_states_mass_mₑ": 4.0, "effective_density_of_valence_states_at_300_K_per_cm3": 2e+20, "valence_top_at": "zone-boundary point k = (0, 0, 0.5)", "distance_to_the_next_valence_band_eV": 0.37}, "ground_state": {"method": "r²SCAN+rVV10", "program": "dft", "energy_above_hull_meV_per_atom": 592, "magnetic_order": "none"}, "notes_on_the_results": {"notes": ["Electrons, whose edge lies at Γ: 10.8 mₑ along b, 23.1 along c and 250 normal to the bc plane, with a harmonic mean of 21.5. Their density-of-states mass, with all bands and valleys, is 14.5 mₑ. At the edge's own wavevector, the next band lies 0.34 eV higher. Among the states within 0.1 eV of the edge, that vertical distance falls to about 0.02 eV.", "The valence band comes within 0.02 eV of its top at Γ too.", "Holes, whose edge lies at the zone-boundary point k = (0, 0, 0.5): 2.12 mₑ along a, 2.45 along b and 440 normal to the ab plane, with a harmonic mean of 3.40. Their band comes within 0.02 eV of that edge at Γ, where the gap counts as direct. Their density-of-states mass, with all bands and valleys, is 4.04 mₑ. At the edge's own wavevector, the next band lies 0.52 eV lower. Among the states within 0.1 eV of the edge, that vertical distance falls to about 0.37 eV.", "The remaining notes are on the crystal's structure and ground state.", "Its volume ends 8% smaller than in the measured structure from which it began. The calculation leaves out thermal and zero-point expansion.", "Another structure of this formula, one from the Materials Project in space group Pnma, made of separate C₂H₂ON₂ molecules, lies 335 meV per atom below the crystal."], "on_the_method": {"known_error": "We have no test on crystals of molecules or on bands as narrow as its electrons' and holes', whose masses depend strongly on the functional, and whose real carriers often hop as small polarons."}}, "run_times": {"this_property": ["r²SCAN+rVV10 single point with band energies, 6 runs (42 atoms, 24 k-points): from 6 s (bands at 2 k-points) to 34 s (bands at 320 k-points) on 16 vCPUs (AMD EPYC), summing to 2.1 min.", "BoltzTraP2, band interpolation and Boltzmann transport (42 atoms, 4 bands, 448 irreducible k-points): 4 s on 4 vCPUs (AMD EPYC).", "Together these used 34 vCPU-minutes."]}}